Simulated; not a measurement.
{"series": "Rh(CH3C(O)CHC(CH2)O)(acac)2* → Rh(acac)2* + CH3C(O)CHC(CH2)O* (acac is acetylacetonate, C5H7O2), on the clean faces of conductors", "what_changes": "the face", "about": "These values are gathered from the members' own records, and the series may have further members that aren't given here. A pair of members is compared in the methods that have both. The methods disagree on it if two put it in opposite orders, each by more than any stated margin, and it's otherwise too close to tell if one is within that margin. Signs are counted likewise. A percentage is null where the mean size is within the margin. Agreement between methods doesn't show that they're right.", "quantities": [{"quantity": "the reaction's energy, in eV", "methods_and_checks": ["Plane-wave PAW DFT. rev-vdW-DF2 made the structures and vibrations, from starts that learned potentials proposed, and r²SCAN+rVV10, optB88-vdW and RPBE are single points on those structures. optB88-vdW is close kin to rev-vdW-DF2, so their agreement shows little, and RPBE has no dispersion, so it binds large fragments too weakly. A star marks what is adsorbed. Each fragment is alone in its cell on a clean face, where a film that grows is crowded and rough. Energies are electronic, with no zero-point energy unless they say so. Against 9 binding energies of H, O and small molecules on Ru, Rh and Ir, derived from measurements, the mean absolute error was 0.33 eV (29% of the mean size) in rev-vdW-DF2, 0.49 (43%) in r²SCAN+rVV10, 0.33 (29%) in optB88-vdW and 0.29 (25%) in RPBE. In rev-vdW-DF2, all of them were too strong. RPBE's error is mostly that of NH₃ and two alkanes, which it binds too weakly or not at all. In rev-vdW-DF2, 7 differences between them of over 0.2 eV (0.61 on average) were 25% off, and 100% had the right sign. So rev-vdW-DF2 missed our pass mark (0.2 eV and 25%, with differences under 50% off and 85% right in sign). Trends between faces are barely tested. No measured case had a halogen, a precursor or a large ligand, or was on Mo or a compound. In all 26 whole reactions that were checked against tabulated enthalpies (of metal halides, carbonyls and RuO₄), all four methods put the way from the gaseous precursor to the film too far uphill, by a mean 1.6 to 1.9 eV a molecule (47% to 57% of the mean size). Their spread doesn't show this error, and how it's shared among the steps is unknown."], "members": [{"member": "MnP-type RhSi(011)", "rev-vdW-DF2": -1.48, "r²SCAN+rVV10": -1.5, "optB88-vdW": -1.36, "RPBE": -1.45}, {"member": "Rh(100)", "rev-vdW-DF2": -0.27, "r²SCAN+rVV10": -0.36, "optB88-vdW": -0.15, "RPBE": -0.11}, {"member": "Rh(111)", "rev-vdW-DF2": -0.39, "r²SCAN+rVV10": -0.4, "optB88-vdW": -0.33, "RPBE": -0.82}, {"member": "Rh(211)", "rev-vdW-DF2": -0.88, "r²SCAN+rVV10": -0.84, "optB88-vdW": -0.67, "RPBE": -1.24}], "agreement": {"margin": 0.05, "all methods but RPBE": {"on_each_member's_sign": {"agree": 4, "disagree": 0}, "on_each_pair's_order": {"agree": 5, "disagree": 0, "too_close_to_tell": 1}}, "all methods": {"on_each_member's_sign": {"agree": 4, "disagree": 0}, "on_each_pair's_order": {"agree": 5, "disagree": 0, "too_close_to_tell": 1}}, "r²SCAN+rVV10 against rev-vdW-DF2": {"on_each_member's_sign": {"agree": 4, "disagree": 0}, "on_each_pair's_order": {"agree": 5, "disagree": 0, "too_close_to_tell": 1}, "mean_difference": -0.02, "mean_absolute_difference_as_percent_of_the_mean_size": 5.3, "mean_absolute_difference_in_changes_between_members_as_percent_of_their_mean_size": 9.7}, "optB88-vdW against rev-vdW-DF2": {"on_each_member's_sign": {"agree": 4, "disagree": 0}, "on_each_pair's_order": {"agree": 6, "disagree": 0}, "mean_difference": 0.127, "mean_absolute_difference_as_percent_of_the_mean_size": 16.9, "mean_absolute_difference_in_changes_between_members_as_percent_of_their_mean_size": 10.9}, "RPBE against rev-vdW-DF2": {"on_each_member's_sign": {"agree": 4, "disagree": 0}, "on_each_pair's_order": {"agree": 6, "disagree": 0}, "mean_difference": -0.15, "mean_absolute_difference_as_percent_of_the_mean_size": 32.5, "mean_absolute_difference_in_changes_between_members_as_percent_of_their_mean_size": 52.4}}}, {"quantity": "the barrier, as the rise from the reactants to the highest of them, the top and the products, in eV", "methods_and_checks": ["Plane-wave PAW DFT. rev-vdW-DF2 made the structures and vibrations, from starts that learned potentials proposed, and r²SCAN+rVV10, optB88-vdW and RPBE are single points on those structures. optB88-vdW is close kin to rev-vdW-DF2, so their agreement shows little, and RPBE has no dispersion, so it binds large fragments too weakly. A star marks what is adsorbed. Each fragment is alone in its cell on a clean face, where a film that grows is crowded and rough. Energies are electronic, with no zero-point energy unless they say so. Against 15 barriers of small molecules on Ru, Rh, Ir and NiAl, derived from measurements (three are those of functionals that match molecular beams, one of them RPBE), the mean absolute error was 0.41 eV (46% of the mean size) in rev-vdW-DF2, 0.50 (55%) in r²SCAN+rVV10, 0.35 (39%) in optB88-vdW and 0.16 (18%) in RPBE. On average rev-vdW-DF2 put the 7 from the gas 0.56 eV (77%) too low, the 5 splittings on the surface 0.29 eV (31%) too low and the 3 recombinations 0.28 eV (22%) too high. In rev-vdW-DF2, 29 differences between them of over 0.2 eV (0.87 on average) were 58% off, and 86% had the right sign. So rev-vdW-DF2 missed our pass mark (0.2 eV and 25%, with differences under 50% off and 85% right in sign). RPBE met it. Trends between faces are barely tested. No measured case had a halogen, a precursor or a large ligand, or was on Mo or a silicide. In all 26 whole reactions that were checked against tabulated enthalpies (of metal halides, carbonyls and RuO₄), all four methods put the way from the gaseous precursor to the film too far uphill, by a mean 1.6 to 1.9 eV a molecule (47% to 57% of the mean size). Their spread doesn't show this error, and how it's shared among the steps is unknown."], "members": [{"member": "MnP-type RhSi(011)", "note": "The saddle's mode hardly changes the reacting Rh–O distance, so it's mainly another motion, such as a turn, a slide or an approach to the slab. ", "rev-vdW-DF2": 1.17, "r²SCAN+rVV10": 1.3, "optB88-vdW": 1.2, "RPBE": 1.17}, {"member": "Rh(100)", "rev-vdW-DF2": 1.0, "r²SCAN+rVV10": 1.04, "optB88-vdW": 1.05, "RPBE": 1.12}, {"member": "Rh(111)", "rev-vdW-DF2": 0.96, "r²SCAN+rVV10": 1.09, "optB88-vdW": 0.92, "RPBE": 0.56}, {"member": "Rh(211)", "rev-vdW-DF2": 0.84, "r²SCAN+rVV10": 1.09, "optB88-vdW": 0.81, "RPBE": 0.36}], "agreement": {"margin": 0.05, "all methods but RPBE": {"on_each_member's_sign": {"agree": 4, "disagree": 0}, "on_each_pair's_order": {"agree": 3, "disagree": 0, "too_close_to_tell": 3}}, "all methods": {"on_each_member's_sign": {"agree": 4, "disagree": 0}, "on_each_pair's_order": {"agree": 2, "disagree": 0, "too_close_to_tell": 4}}, "r²SCAN+rVV10 against rev-vdW-DF2": {"on_each_member's_sign": {"agree": 4, "disagree": 0}, "on_each_pair's_order": {"agree": 3, "disagree": 0, "too_close_to_tell": 3}, "mean_difference": 0.138, "mean_absolute_difference_as_percent_of_the_mean_size": 13.9, "mean_absolute_difference_in_changes_between_members_as_percent_of_their_mean_size": 61.2}, "optB88-vdW against rev-vdW-DF2": {"on_each_member's_sign": {"agree": 4, "disagree": 0}, "on_each_pair's_order": {"agree": 5, "disagree": 0, "too_close_to_tell": 1}, "mean_difference": 0.0025, "mean_absolute_difference_as_percent_of_the_mean_size": 3.8, "mean_absolute_difference_in_changes_between_members_as_percent_of_their_mean_size": 32.0}, "RPBE against rev-vdW-DF2": {"on_each_member's_sign": {"agree": 4, "disagree": 0}, "on_each_pair's_order": {"agree": 4, "disagree": 0, "too_close_to_tell": 2}, "mean_difference": -0.19, "mean_absolute_difference_as_percent_of_the_mean_size": 25.2, "mean_absolute_difference_in_changes_between_members_as_percent_of_their_mean_size": 213.6}}}]}